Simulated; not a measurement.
{"property": "core-level binding energies and their shifts (XPS)", "surface": "hydroxylated hexagonal La₂O₃(0001), with 10.0 OH per nm²", "species": "What this step leaves on the surface.", "step": "First ligand exchange, on hydroxylated hexagonal La₂O₃(0001), with 10.0 OH per nm²: Ti(NMe₂)₄ binds at O–H and loses NMe₂ as HNMe₂", "equation": "O–H* + Ti(NMe₂)₄ → O–Ti(NMe₂)₃* + HNMe₂", "notation": "A star marks what is bound to the surface. NMe₂ is dimethylamido.", "molecules": ["Ti(NMe₂)₄, tetrakis(dimethylamido)titanium (TDMAT)", "HNMe₂, dimethylamine"], "structure_from": "r²SCAN+rVV10 in our DFT code relaxed it, after a search with a learned potential. In that functional the step's energy is -1.91 eV, where a negative one is downhill. That doesn't show that the step occurs, and the product may have lower forms.", "series": ["Core levels after a step on several surfaces: Ti(NMe₂)₄ binds at X–H and loses NMe₂ as HNMe₂, changing the surface", "Core levels after a step on hydroxylated hexagonal La₂O₃(0001), with 10.0 OH per nm²: M(NMe₂)₄ binds at O–H and loses NMe₂ as HNMe₂, changing the central atom M", "Core levels after a step on hydroxylated hexagonal La₂O₃(0001), with 10.0 OH per nm²: TiL₄ binds at O–H and loses L as HL, changing the ligand L"], "slab": "The slab was cut from the bulk crystal, with 2 layers of five planes, of which the lowest is held. Water was split on it, at places that were sought with the learned potential PET-MAD and ranked in r²SCAN+rVV10. Its top layer is an oxyhydroxide, with one OH in twelve buried. Its back is bare and relaxed. Here its cell has 60 O, 36 La, 29 H, Ti, 6 C and 3 N in all, on 1.20 nm², which makes 0.83 of the added species per nm². The ending has many forms. This is the lowest that a search found in this cell, and an adsorbate may bring about a lower one. The clean face is metastable, as a rearranged form of a slab of 108 atoms lies about 0.2 eV lower in r²SCAN+rVV10.", "definition": "A binding energy is the energy that takes one electron out of that atom's core shell, with the other electrons relaxed and the nuclei held, as in the main line of an X-ray photoelectron spectrum (XPS). It counts from the clean face's vacuum level, with the substrate's own lines held where they are on the clean face, as spectra are aligned in practice. A measured spectrum counts from the sample's Fermi level, and so lies several eV lower, so it's the distances between the lines here, the substrate's included, that compare with one. A shift is this line less the other, so that a positive one is a higher binding energy. Its initial-state part is the change in the depth of the shell's Kohn–Sham level without a hole, and its final-state part is the rest, which is negative where the hole is better screened. Satellites, multiplets and vibrations are left out.", "method": "Plane-wave PAW DFT in VASP 6.6.1, in r²SCAN, HSE06 and PBEsol, all on that one structure, with a cutoff of 450 eV, real-space projectors, Gaussian smearing of 0.05 eV, the Γ point, and the Coulomb kernel cut off across the vacuum. The PAW files are O, La, H, Ti_sv, C and N_GW. Each energy is the difference of two self-consistent total energies, with and without the hole (ΔSCF). The hole is spherical and has no spin, and the rest of the core is frozen. The runs have no spin. The electron leaves the slab. Our own classical correction turns the thin slab, with a hole in every cell, into a thick solid with one hole. It treats the hole as a charge in a layered dielectric (after Komsa and Pasquarello, Phys. Rev. Lett. 110, 095505, 2013), whose permittivity is the slab's own answer to a field in r²SCAN. With a hole the bands' fillings are held, with few or no empty bands, so VASP's warnings of too few bands and of their order are expected. The energy is minimised until a step gains under 3 meV, or for at most 16 steps (twice, if those still gain over 30), in PBEsol from the ground state's orbitals, and then in each other functional from the last one's. That aims at the state which grows out of the ground state, though where the hole pulls an empty level down, electrons can drift into it. Charges are Bader's, from critic2, and count the hole's own. They're only a rough guide to a shift, since a hole makes its atom's basin swell, and the border between two atoms of one element moves easily. So a species' gain of Bader electrons overstates what the hole draws from the slab, most of all where its atom is bonded to the surface. A bond here is a distance within about 0.4 Å of the sum of two covalent radii.", "scale": "The calculation gives only differences, so each functional is made to match one measured line of each element, which no shift depends on: Ti 2p3/2 at 453.8 eV from the Fermi level in titanium (as given by the X-Ray Data Booklet), with HSE06 made to match r²SCAN on TiCl4 gas instead; N 1s at 405.52 eV in NH3 gas (as given by Jana and Herbert, 2023); C 1s at 290.84 eV in CH4 gas (as given by Wang and Chong, 2025); O 1s at 539.9 eV in H2O gas (as given by Ozaki et al., 2016). ", "known_errors": "Our lab check was on OH, water and small molecules on oxides, half of them on TiO₂. r²SCAN missed 14 measured shifts between two lines of one element in one sample by 0.30 eV on average, or 11% of their mean size (HSE06 by 0.31 eV and PBEsol by 0.29 eV), and by 1.1 at most, and had the right sign in 14 of the 14 of 0.2 eV or more. It missed 4 distances between lines of unlike elements by 0.34 eV on average, or 0.16% (HSE06 by 0.26 eV and PBEsol by 0.53 eV), and by 0.5 at most. That met our own marks. It had no case like this one, with such a species on this sort of substrate, so these values' errors may be larger. A transition metal's own line in a compound is less sure: r²SCAN missed 6 measured shifts of Ti, Cr, Fe and Co between gases by 0.45 eV on average, or 18% (HSE06 by 0.30 eV). The scale of Ti is set in a metallic crystal, and carries over to other materials less well. On such scales r²SCAN's binding energies of gases were off from measurements by -0.1 to +0.1 eV for Sn, -1.2 to -0.3 eV for Ti, -1.1 to -0.3 eV for Cr, +0.3 to +0.4 eV for Fe and +0.2 to +0.9 eV for Co (at most 0.3%), and no other element was tested. A distance between such a line and another element's has that error too, and shifts between like compounds should be surer. On the molecules by which we chose the PAW files, r²SCAN's shifts differed on average from those of all-electron PySCF, whose whole core relaxes, by 0.09 eV for Ti (3%; 3 molecules; 0.10 eV in the final-state part alone), 0.04 eV for N (1%; 8 molecules; 0.02 eV in the final-state part alone), 0.05 eV for C (1%; 10 molecules; 0.03 eV in the final-state part alone) and 0.03 eV for O (2%; 8 molecules; 0.05 eV in the final-state part alone). In tests on a few insulators and semiconductors, a line moved by 0.03 eV on average and 0.16 at most with the holes twice as far apart, at the same coverage (21 holes, in PBEsol); by 0.03 eV on average and 0.10 at most with a thicker slab (9 holes, in PBEsol); by 0.01 eV on average and 0.08 at most with a finer k-mesh (15 holes, in PBEsol); by 0.03 eV on average and 0.13 at most with a cutoff of 600 eV and exact projectors (9 holes, in r²SCAN). Between our thin slabs of one compound, the distance of the substrate's own lines from each other varies by up to about 0.4 eV (0.7 in SrTiO₃). No shift of a surface species from a free molecule was checked against measurements, and such a one also has the error of the face's vacuum level. The lines are for this coverage, and include the field of the species in the other cells. In three PBEsol tests outside metals, a quarter of the coverage moved a line by 0.14 to 0.37 eV, or 14 to 27% of the species' change to the vacuum level. A line also depends on its structure: bonds 0.02 Å shorter moved one molecule's Hf 4f by 0.22 eV.", "not_calculated": "La's line, which charge transfer splits in two.", "substrate": {"about": "Its own lines are of a hole on one atom near the clean slab's middle, which is only 6 Å under its outermost atoms, moved by their initial-state shifts to the mean of that element's atoms there.", "doubt": "The energy of the hole in O was slow to settle, so such a line, and the shifts from it, are less sure.", "binding_energy_eV": {"O 1s": {"r²SCAN": 532.08, "HSE06": 532.0, "PBEsol": 532.34}}, "standard_deviation_of_those_atoms'_levels_in_r²SCAN_eV": {"O": 0.11}, "electronic_permittivity_in_the_slab's_middle_in_r²SCAN": 4.2, "change_of_the_vacuum_level_from_the_clean_face's_in_r²SCAN_eV": 0.52}, "lines": [{"line": "Ti 2p3/2", "atom": "Ti1", "which_is": "Ti in C6H18N3Ti, bonded to 3 N, and to 2 O of the surface", "atoms_like_it_with_itself": 1, "bond_lengths_ang": {"N": [1.96, 1.99, 2.05], "surface O": [1.79, 2.12]}, "height_over_the_clean_face's_outermost_heavy_atom_ang": 1.4, "doubt": "Its energy was slow to settle, as La₂O₃'s is without a hole too, and so is a little less sure.", "binding_energy_eV": {"r²SCAN": 459.69, "HSE06": 459.74, "PBEsol": 459.38}, "shifts": [{"from": "free Ti(NMe2)4's Ti bonded to 4 N", "eV": {"r²SCAN": -0.88, "HSE06": -0.82, "PBEsol": -0.92}, "initial-state_part_in_r²SCAN_eV": -0.12, "final-state_part_in_r²SCAN_eV": -0.76}], "in_r²SCAN": {"bader_charge_without_and_with_the_hole_e": [2.14, 1.89], "species'_gain_of_bader_electrons_with_the_hole": 0.43, "correction_for_the_hole's_images_already_included_eV": 3.39}}, {"line": "N 1s", "atom": "N2", "which_is": "N in C6H18N3Ti, bonded to 2 C and Ti", "atoms_like_it_with_itself": 3, "bond_lengths_ang": {"C": [1.45, 1.45], "Ti": [1.99]}, "hydrogen_bonds": ["accepted from O, 1.93 Å from the H"], "height_over_the_clean_face's_outermost_heavy_atom_ang": 2.3, "doubt": "Its energy was slow to settle, as La₂O₃'s is without a hole too, and so is a little less sure.", "binding_energy_eV": {"r²SCAN": 401.26, "HSE06": 401.31, "PBEsol": 401.4}, "shifts": [{"from": "free Ti(NMe2)4's N bonded to 2 C and Ti", "eV": {"r²SCAN": -1.58, "HSE06": -1.58, "PBEsol": -1.6}, "initial-state_part_in_r²SCAN_eV": -0.79, "final-state_part_in_r²SCAN_eV": -0.79}], "in_r²SCAN": {"bader_charge_without_and_with_the_hole_e": [-1.28, -1.2], "species'_gain_of_bader_electrons_with_the_hole": 0.2, "range_of_the_like_atoms'_initial-state_shifts_from_this_one_eV": [-0.07, 0.04], "correction_for_the_hole's_images_already_included_eV": 3.45}}, {"line": "C 1s", "atom": "C3", "which_is": "C in C6H18N3Ti, bonded to 3 H and N", "atoms_like_it_with_itself": 6, "bond_lengths_ang": {"H": [1.09, 1.1, 1.11], "N": [1.45]}, "height_over_the_clean_face's_outermost_heavy_atom_ang": 2.5, "doubt": "Its energy was slow to settle, as La₂O₃'s is without a hole too, and so is a little less sure.", "binding_energy_eV": {"r²SCAN": 289.3, "HSE06": 289.33, "PBEsol": 289.22}, "shifts": [{"from": "free Ti(NMe2)4's C bonded to 3 H and N (the mean of 8 such atoms, at 290.83 eV in r²SCAN, which lie from 290.77 to 290.88)", "eV": {"r²SCAN": -1.53, "HSE06": -1.52, "PBEsol": -1.58}, "initial-state_part_in_r²SCAN_eV": -0.62, "final-state_part_in_r²SCAN_eV": -0.91}], "in_r²SCAN": {"bader_charge_without_and_with_the_hole_e": [0.42, -0.75], "species'_gain_of_bader_electrons_with_the_hole": 0.14, "range_of_the_like_atoms'_initial-state_shifts_from_this_one_eV": [-0.16, 0.26], "correction_for_the_hole's_images_already_included_eV": 3.47}}, {"line": "O 1s", "atom": "O4", "which_is": "surface O bonded to H and 2 La, and to Ti of the species", "atoms_like_it_with_itself": 1, "bond_lengths_ang": {"H": [0.96], "La": [2.52, 2.65], "species Ti": [2.12]}, "height_over_the_clean_face's_outermost_heavy_atom_ang": 0.1, "doubt": "Its energy was slow to settle, as La₂O₃'s is without a hole too, and so is a little less sure.", "binding_energy_eV": {"r²SCAN": 534.56, "HSE06": 534.55, "PBEsol": 534.54}, "shifts": [{"from": "the substrate's own line", "eV": {"r²SCAN": 2.47, "HSE06": 2.55, "PBEsol": 2.2}, "initial-state_part_in_r²SCAN_eV": 1.33, "final-state_part_in_r²SCAN_eV": 1.14}], "in_r²SCAN": {"bader_charge_without_and_with_the_hole_e": [-1.32, -0.85], "correction_for_the_hole's_images_already_included_eV": 3.21}}, {"line": "O 1s", "atom": "O5", "which_is": "surface O bonded to 2 La, and to Ti of the species", "atoms_like_it_with_itself": 1, "bond_lengths_ang": {"La": [2.52, 2.54], "species Ti": [1.79]}, "height_over_the_clean_face's_outermost_heavy_atom_ang": -0.1, "doubt": "Its energy was slow to settle, as La₂O₃'s is without a hole too, and so is a little less sure.", "binding_energy_eV": {"r²SCAN": 532.88, "HSE06": 532.83, "PBEsol": 533.02}, "shifts": [{"from": "the substrate's own line", "eV": {"r²SCAN": 0.8, "HSE06": 0.83, "PBEsol": 0.69}, "initial-state_part_in_r²SCAN_eV": 0.69, "final-state_part_in_r²SCAN_eV": 0.11}], "in_r²SCAN": {"bader_charge_without_and_with_the_hole_e": [-1.21, -0.77], "correction_for_the_hole's_images_already_included_eV": 3.25}}], "agreement_of_the_functionals": {"shifts_whose_sign_they_agree_on": 5, "shifts_whose_sign_they_disagree_on": 0, "their_mean_span": "0.13 eV, or 9% of the shifts' mean size"}, "clean_face's_top_atoms'_binding_energies_in_r²SCAN_eV": ["O bonded to H and 2 La, 0.0 Å deep: 534.17", "O bonded to H and 3 La, 0.3 Å deep: 534.66", "O bonded to 4 La, 2.4 Å deep: 532.16", "O bonded to 6 La, 3.3 Å deep: 531.82", "O bonded to 5 La, 3.2 Å deep: 531.90"], "structure": {"about": "In Å, with z along the outward normal. The atoms with lines are numbered, and the rest of the species and the slab's nearest atoms follow.", "cell_ang": [[11.786, 0.0, 0.0], [-5.893, 10.207, 0.0], [0.0, 0.0, 27.0]], "atoms": ["Ti1 0.00 0.00 0.00", "N2 -0.44 -1.72 0.88", "C3 -1.78 -2.21 1.13", "O4 -1.63 -0.30 -1.32", "O5 1.00 -0.03 -1.48", "C 0.53 -2.57 1.54", "H 0.50 -3.60 1.14", "H 1.54 -2.18 1.39", "H 0.35 -2.64 2.62", "H -2.52 -1.59 0.62", "H -2.02 -2.22 2.20", "H -1.92 -3.25 0.77", "C 2.78 0.96 0.89", "N 1.48 0.44 1.21", "C 1.24 0.49 2.63", "H 2.93 0.96 -0.19", "H 3.59 0.36 1.35", "H 2.93 1.99 1.26", "H 0.24 0.12 2.86", "H 1.96 -0.14 3.18", "H 1.34 1.51 3.04", "C -2.32 1.70 0.99", "N -1.00 1.75 0.40", "C -0.32 2.94 0.86", "H -2.89 0.82 0.66", "H -2.29 1.68 2.09", "H -2.93 2.59 0.72", "H 0.73 2.94 0.56", "H -0.79 3.85 0.46", "H -0.34 3.03 1.96", "H -2.45 0.16 -1.12", "H -0.38 -2.63 -0.82", "H -1.78 2.31 -1.29", "H 1.12 2.56 -1.34", "H -4.12 3.48 -0.71", "H 3.64 -0.72 -1.23", "La -0.43 1.03 -3.27", "La -2.40 -1.99 -3.04", "La 1.67 -1.97 -2.98", "H 3.35 3.77 -0.62", "O 3.86 -0.55 -2.15", "H -4.15 -3.42 -0.68", "H -4.49 -1.09 -1.22", "O 1.10 2.72 -2.29", "O -0.37 -3.07 -1.69", "O -2.13 2.47 -2.19", "O -4.48 -0.55 -2.02", "O -4.50 3.75 -1.55", "La 3.34 1.67 -3.10", "H 3.46 -3.34 -0.69", "O -0.36 -1.31 -3.95", "O 1.83 0.50 -4.54", "O 3.54 3.86 -1.56", "O -4.25 -3.30 -1.62"]}, "run_times": ["the ground state of a slab in VASP, in PBEsol and then r²SCAN and then HSE06, with its answer to a field (135 atoms): 8,019 s on 16 vCPUs (Intel Xeon).", "a core hole of a slab in VASP, in PBEsol and then r²SCAN and then HSE06, 5 runs (135 atoms): 1,796 to 3,650 s each on 16 vCPUs (AMD EPYC, Intel Xeon)."]}